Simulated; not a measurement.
{"formula": "Ba2TiGe2O8", "space_group": "P4bm", "property": "the electronic and static permittivities, Born charges and optical vibrations at Γ", "method": {"name": "a repeat of the dielectric response, starting from the crystal as relaxed in r²SCAN", "program": "VASP 6.6.1", "run_in": "r²SCAN", "the_first_calculation_was_run_in": "r²SCAN", "as_run": ["VASP calculated the response to a field from finite fields, and the vibrations at Γ from displacements in r²SCAN, for the crystal as our DFT code relaxed it."], "by_quantity": ["birefringence: r²SCAN, of the electrons alone, at long wavelengths; in size", "refractive index: r²SCAN, of the electrons alone, at long wavelengths"], "the_first_calculation_in_general": "Perturbation theory gives the electronic permittivity and, except in most magnets, the Born charges. Where it can't take the ground state's functional, another stands in. Harmonic vibrations give the ions' part. Against measurements, r²SCAN's electronic permittivity was typically 5% off (HSE06's 2%), at worst 31% high or 66% low, and the top frequency 3%. Across 120 crystals, r²SCAN's static permittivity was typically 4% off below 20, and 21% above. Our DFT code gives the electrons' response and force constants. A repeat uses VASP. Our own scripts take slopes where runs give only forces or Berry phases, impose symmetry and sum rules, find the modes, and apply Gonze and Lee's formulas.", "caveats": ["VASP's response to a field is on a fixed k-mesh, and unlike our DFT code's has no test of its own error."]}, "notes": ["VASP calculated the response to a field from finite fields, and the vibrations at Γ from displacements in r²SCAN, for the crystal as our DFT code relaxed it.", "VASP's response to a field is on a fixed k-mesh, and unlike our DFT code's has no test of its own error. We set its finite fields up to 2.5 times as strong as those from which VASP warns of tunnelling."], "values": {"electronic_permittivity": 3.28, "static_permittivity": 22.3, "refractive_index": 1.81, "birefringence": 0.033, "lowest_optical_vibration_at_Γ_in_cm⁻¹": 34, "highest_vibration_at_Γ_without_the_longitudinal_shift_in_cm⁻¹": 907, "highest_vibration_at_Γ_with_the_longitudinal_shift_in_cm⁻¹": 941}, "structure": {"cell": {"a": 8.762, "c": 5.365}, "sites": [["Ba", "4c", 0.172, 0.672, 0], ["Ti", "2a", 0, 0, 0.4425], ["Ge", "4c", 0.3681, 0.8681, 0.4784], ["O", "2a", 0, 0, 0.7568], ["O", "2b", 0.5, 0, 0.3414], ["O", "4c", 0.3729, 0.8729, 0.7972], ["O", "8d", 0.0806, 0.1985, 0.3296]], "relaxed_in": "r²SCAN", "starting_structure": "a measured one from the Crystallography Open Database"}, "notes_on_the_results": {"notes": ["Electronic permittivity ε∞, with the ions held: 3.32 in the plane of a and b and 3.20 along c, with a mean of 3.28. Well below the gap and above the vibrations, the mean gives a refractive index of 1.810, and the birefringence is 0.033, with the lower index for a field along c.", "Born charges in e, as means over directions, with their range over an element's sites: Ba +2.73, Ti +3.95, Ge +3.21, O −2.14 to −1.54.", "Static permittivity, with the ions free and the cell held: 29.1 in the plane of a and b and 8.54 along c, with a mean of 22.3. VASP's static permittivity is only rough, since a small error in the forces would change it by more than a fifth, but it's compared all the same. Of the 19.0 that the ions add to the mean, 12.8 comes from the vibration at 34 cm⁻¹ (kinetic energy 58% Ba, 28% O and 10% Ge) and 1.76 from that at 288 cm⁻¹ (78% O and 17% Ge). The polar vibrations' mean frequency, weighted by what each adds and taken over inverse squares, is 41 cm⁻¹.", "Optical vibrations at Γ, without the longitudinal shift, run from 34 to 907 cm⁻¹, and number 75. The lowest one's kinetic energy is 58% Ba, 28% O and 10% Ge, and the highest one's 87% O. With the field that a long polar wave brings, the highest frequency in any direction is 941 cm⁻¹, and that vibration's kinetic energy is 77% O and 15% Ti."]}, "run_times": {"this_calculation": ["VASP, r²SCAN finite-field permittivity and Born charges with their ground state (26 atoms, 36 k-points): 2.1 h on 16 vCPUs (AMD EPYC).", "VASP, r²SCAN forces in one displaced cell for Γ phonons, 52 runs (26 atoms, 24 k-points): 3.8 to 13 min each on 16 vCPUs, summing to 5.7 h.", "Together these used 124 vCPU-hours."]}}